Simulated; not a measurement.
{"formula": "CdIn2GeN4", "space_group": "I-42m", "property": "lattice thermal conductivity", "of": {"temperature_K": 300}, "method": {"name": "the phonons' Boltzmann equation with three-phonon, four-phonon and isotope scattering, and wave-like tunnelling between branches, on forces from r²SCAN", "program": "The DFT code, phono3py 4.13 and FourPhonon 1.3, with our own scripts for the force constants", "known_error": "In our test of r²SCAN near 300 K on 44 crystals that are bonded in three dimensions, it lay typically 13% above single crystals' measured values and 50% above polycrystals', and one in ten was off by a factor of 2."}, "notes": ["The crystal is taken as perfectly ordered, and any mixing of its elements on one kind of site, as in a solid solution, would usually lower the conductivity, and greatly if their masses differ widely.", "The conductivity is a mean over directions, for the perfect lattice as it is at 0 K, whether or not that survives to this temperature.", "The force constants were fitted to the forces in 140 randomly displaced supercells, with Born charges found by perturbation theory with r²SCAN.", "The strongest bonds set the cubic forces' share, which says little of a loosely held atom.", "The carriers' medians are weighted by the heat that each mode carries, and that of the free path needn't be the product of the other two. These medians follow whichever modes still carry the heat, so more scattering can raise them.", "Branches are counted from the lowest at each wavevector.", "The phonons' mesh has 1,210 wavevectors, and a listed mode's share of the heat is that of all its equivalent wavevectors together. The modes nearest Γ also stand for the longer waves that the mesh misses, so their shares, and those of the lowest frequencies, depend on the mesh.", "The grains' walls are taken to scatter every phonon. The values by axis within one grain have the bulk crystal's tunnelling.", "Wavevectors q are in the reciprocal axes of the conventional cell."], "caution": "The crystal's structure or ground state is in some doubt; see the notes after the results.", "values": {"conductivity_W_per_m_K": 36, "conductivity_by_axis_W_per_m_K": {"a": 37, "b": 37, "c": 33}, "isotopically_pure_conductivity_W_per_m_K": 38, "conductivity_in_100_nm_grains_W_per_m_K": 13, "conductivity_by_axis_within_one_100_nm_grain_W_per_m_K": {"a": 13, "b": 13, "c": 11}, "frequency_below_which_heat_is_carried_in_100_nm_grains_cm-1": {"50%": 86, "90%": 168}, "percent_of_heat_by_the_lowest_three_branches_in_100_nm_grains": 62, "lattice_thermal_diffusivity_mm2_per_s": 16, "isochoric_heat_capacity_MJ_per_m3_K": 2.2, "heat_carriers": {"median_free_path_nm": 240, "median_speed_km_per_s": 3.1, "median_lifetime_ps": 72, "percent_of_heat_capacity_that_carries_half_the_heat": 1.0}, "frequency_below_which_heat_is_carried_cm-1": {"50%": 61, "90%": 127}, "percent_of_heat_by_frequency_cm-1": {"0 to 20": 3, "20 to 40": 22, "40 to 60": 23, "60 to 80": 24, "80 to 100": 12, "100 to 120": 5, "120 to 140": 4, "140 to 160": 3, "over 160": 5}, "percent_of_heat_by_branch": {"1": 29, "2": 29, "3": 26, "4": 1, "5": 5, "6": 1, "7 to 24": 9}, "modes_that_carry_the_most_heat": [{"branch": 3, "at": "q = (1/11, 0, 0)", "equivalent_wavevectors": 4, "frequency_cm-1": 34, "speed_km_per_s": 5.5, "lifetime_ps": 260, "percent_of_heat": 4.4}, {"branch": 3, "at": "q = (1/11, 0, 1/5)", "equivalent_wavevectors": 8, "frequency_cm-1": 56, "speed_km_per_s": 5.7, "lifetime_ps": 120, "percent_of_heat": 4.1}, {"branch": 1, "at": "q = (1/11, 0, 0)", "equivalent_wavevectors": 4, "frequency_cm-1": 20, "speed_km_per_s": 3.3, "lifetime_ps": 580, "percent_of_heat": 3.5}, {"branch": 2, "at": "q = (1/11, 0, 0)", "equivalent_wavevectors": 4, "frequency_cm-1": 22, "speed_km_per_s": 3.5, "lifetime_ps": 480, "percent_of_heat": 3.3}, {"branch": 3, "at": "q = (1/11, 1/11, 1/5)", "equivalent_wavevectors": 8, "frequency_cm-1": 71, "speed_km_per_s": 5.9, "lifetime_ps": 80, "percent_of_heat": 2.6}, {"branch": 3, "at": "q = (1/11, 1/11, 0)", "equivalent_wavevectors": 4, "frequency_cm-1": 51, "speed_km_per_s": 5.8, "lifetime_ps": 150, "percent_of_heat": 2.5}, {"branch": 2, "at": "q = (1/11, 0, 1/5)", "equivalent_wavevectors": 8, "frequency_cm-1": 36, "speed_km_per_s": 3.6, "lifetime_ps": 140, "percent_of_heat": 2.0}, {"branch": 2, "at": "q = (2/11, 1/11, 1/5)", "equivalent_wavevectors": 16, "frequency_cm-1": 46, "speed_km_per_s": 3.3, "lifetime_ps": 110, "percent_of_heat": 1.8}], "heat_capacity_weighted_anharmonic_linewidth_percent_of_frequency": 0.54, "cubic_forces_at_classical_thermal_displacements_percent_of_harmonic": 16, "four_phonon_percent_of_heat_carrying_phonons_scattering": 5, "tunnelling_percent_of_conductivity": 0}, "structure": {"cell": {"a": 4.97, "c": 9.271}, "sites": [["Cd", "2a", 0, 0, 0], ["In", "4d", 0, 0.5, 0.25], ["Ge", "2b", 0, 0, 0.5], ["N", "8i", 0.2158, 0.2158, 0.3821]], "relaxed_in": "r²SCAN", "starting_structure": "a calculated one from the Alexandria database"}, "ground_state": {"method": "r²SCAN", "program": "dft", "energy_above_hull_meV_per_atom": 13, "magnetic_order": "none"}, "notes_on_the_results": {"notes": ["The conductivity would be 6% higher without four-phonon scattering, and 1% lower in the relaxation-time approximation.", "Our own correction for the longest sound waves, which phono3py's mesh samples poorly, gives 13% of the conductivity.", "By the fitted force constants, the lowest optical mode at Γ is 117 cm⁻¹, moving the atoms mostly perpendicular to c, with 58% of its kinetic energy on Cd and 35% on In; and the lowest mode of the waves that double the cell, at q = (1/2, 1/2, 0), is 74 cm⁻¹, with 50% of its kinetic energy on In and 41% on Cd.", "A separate calculation of its harmonic spectrum, by frozen waves, found no imaginary mode at its own wavevectors.", "The remaining notes are on the crystal's structure and ground state.", "In r²SCAN, a gap as narrow as this crystal's is often half the real one, or less."]}, "run_times": {"this_property": ["Drawing of randomly displaced supercells: 1 s on 4 vCPUs (Intel Xeon).", "r²SCAN single point, 144 runs: from 9 s (24 atoms, 45 k-points) to 49 s (40 atoms, 72 k-points) on 16 vCPUs (AMD EPYC), summing to 49 min.", "r²SCAN DFPT permittivity and Born charges with their ground state (8 atoms, 400 k-points, further k-points of its own for the field's response): 57 s on 4 vCPUs (Intel Xeon Platinum 8488C).", "phono3py and FourPhonon, phonon Boltzmann transport with three-phonon scattering and randomly sampled four-phonon processes, after a fit of force constants to given forces (8 atoms, 1,210 three-phonon q-points): 3.0 min on 16 vCPUs (AMD EPYC).", "Together these used 14 vCPU-hours."]}}